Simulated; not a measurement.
{"material": "rutile TiO₂ with 1 Ga for Ti and 1 interstitial Li in 16 formula units, in the lowest arrangement found, stress-free", "wanted": "its energy against competing phases", "series": ["rutile TiO₂ with 1 M for Ti and 1 interstitial Li in 16 formula units, in the lowest arrangement found, stress-free: M changes", "rutile TiO₂ with 1 Ga for Ti in 16 formula units, made neutral, in the lowest arrangement found, stress-free: what makes it neutral changes", "rutile TiO₂ with n times 1 Ga for Ti and 1 interstitial Li, in the lowest arrangement found, stress-free: the share changes"], "method": "Plane-wave PAW DFT in VASP 6.6.1 (a patched build, r10), at 0 K and without spin, in a neutral periodic cell, Ti₁₅GaLiO₃₂. It has a cutoff of 600 eV, mostly the GW potentials, a correction for Pulay stress, and 8 k-points, moved a quarter of a step off Γ. The learned potential PET-MAD relaxed all 5 distinct arrangements of the added and missing atoms. It then searched for distortions from 184 shaken starts, and PBEsol relaxed its lowest 4 minima and went on from the lowest. The arrangements had two searches, of which the second and longer favoured symmetric ones, and replaced the first only if PBEsol put it 3 meV per formula unit lower. Each functional relaxed the atoms and the lattice itself, and went on downhill wherever a vibration at Γ was unstable, alone or with a strain, whose stiffness was taken from the learned potential. So only distortions with this cell's period were tried. Each other phase has its own search and relaxations, in a cell and on a k-mesh of its own. HSE06's energies are for the r²SCAN+rVV10 structures, as PBEsol's on a fine k-mesh plus the hybrid's change from it on a coarse one.", "definitions": "A formula unit is that of the undoped host, TiO₂, with its share of any added or missing atoms. Energies have no zero-point or thermal part, and no surfaces. A cell's framework is the bonds of the cations on Ti's sites, up to 1.3 times each one's mean length. The cell counts as its phase while it keeps most of the ideal framework's bonds, gains few others, and keeps roughly its shape, so it may be tilted, distorted, or rebuilt around a dopant. Coordinations are Hoppe's effective ones.", "known_errors": ["Against measurements, where the first method is judged by marks that were set beforehand.", "The enthalpy from undoped rutile to anatase, brookite and α-PbO₂-type TiO₂, in r²SCAN+rVV10, PBEsol, the LDA and HSE06: 3 changes are off by 169%, 287%, 240% and 305% of their mean size (mark 50%); the sign is right in 0, 0, 0 and 0 of 3 (mark 100%). That misses.", "Every method here puts undoped anatase, brookite and α-PbO₂-type TiO₂ below rutile, though all three are measured to lie above it.", "In four cases, finer k-meshes moved these energies by up to 1.5 meV per formula unit (6% of that difference), and HSE06's by up to 4 meV (1% of that one).", "A doped cell is one arrangement, and not an average over them. So the arrangement, and the cell's shape, can decide the sign of a change, and of a trend with the share.", "The learned potential slightly favours polar forms. Of the first 135 cells that were searched again from another seed, two ended lower, by 1 and 4 meV per formula unit. "], "the anatase phase's energy over the rutile one's, in meV per formula unit": {"r²SCAN+rVV10": -7.8, "PBEsol": -60.9, "LDA": -36.7, "HSE06": -93.2, "methods_agree_on_the_sign": "yes"}, "changes": {"from": "rutile TiO₂, stress-free", "the anatase phase's energy over the rutile one's, in meV per formula unit": {"r²SCAN+rVV10": -3.5, "PBEsol": 1.9, "LDA": -2.1, "HSE06": -1.9, "methods_agree_on_the_sign": "no"}}, "each_phase_in_r²SCAN+rVV10": {"rutile": {"space_group": "Cm", "a_b_c_A": [4.58, 4.645, 2.946], "volume_per_formula_unit_A3": 31.33, "mean_bond_A_and_coordination": {"Ti": [1.946, 5.7], "Ga": [1.972, 6.0], "Li": [1.943, 5.0]}, "framework's_bonds": {"ideal": 96, "lost": 0, "new": 0}, "largest_shift_from_an_ideal_site_A": 0.27, "HSE06_gap_eV": 3.52}, "anatase": {"space_group": "C2", "a_b_c_A": [3.789, 3.789, 9.503], "volume_per_formula_unit_A3": 34.1, "mean_bond_A_and_coordination": {"Ti": [1.947, 6.0], "Ga": [1.967, 5.9], "Li": [1.877, 4.0]}, "framework's_bonds": {"ideal": 96, "lost": 0, "new": 0}, "largest_shift_from_an_ideal_site_A": 0.07, "HSE06_gap_eV": 3.67}}, "run_times": ["a search with the learned potential PET-MAD, 2 runs (49 atoms): 244 to 277 s each on 16 vCPUs (AMD EPYC, Intel Xeon).", "a search with the learned potential PET-MAD, 2 runs (49 atoms): 281 to 537 s each on 32 vCPUs (AMD EPYC, Intel Xeon).", "PBEsol relaxation in VASP, 13 runs (49 atoms): 268 to 1,330 s each on 32 vCPUs (AMD EPYC, Intel Xeon).", "PBEsol forces on displaced atoms in VASP, 21 runs (49 atoms): 1,511 to 4,640 s each on 32 vCPUs (AMD EPYC, Intel Xeon).", "r²SCAN+rVV10 relaxation in VASP, 4 runs (49 atoms): 932 to 2,494 s each on 32 vCPUs (AMD EPYC, Intel Xeon).", "PBEsol permittivity and Born charges by perturbation theory in VASP, 3 runs (49 atoms): 1,638 to 4,219 s each on 32 vCPUs (AMD EPYC).", "r²SCAN+rVV10 forces on displaced atoms in VASP, 10 runs (49 atoms): 1,152 to 2,341 s each on 32 vCPUs (AMD EPYC, Intel Xeon).", "r²SCAN+rVV10 forces on a crystal that slides across the grid in VASP, 2 runs (49 atoms): 2,544 to 3,294 s each on 16 vCPUs (AMD EPYC, Intel Xeon).", "r²SCAN+rVV10 relaxation under constant forces in VASP, 2 runs (49 atoms): 1,479 to 2,822 s each on 32 vCPUs (AMD EPYC).", "r²SCAN+rVV10 levels on a fine mesh in VASP (49 atoms): 1,542 s on 32 vCPUs (AMD EPYC).", "PBEsol relaxation under constant forces in VASP (49 atoms): 635 s on 32 vCPUs (Intel Xeon).", "PBEsol levels on a fine mesh in VASP, 3 runs (49 atoms): 974 to 1,113 s each on 32 vCPUs (AMD EPYC).", "LDA relaxation in VASP, 2 runs (49 atoms): 482 to 957 s each on 32 vCPUs (AMD EPYC).", "LDA forces on displaced atoms in VASP, 10 runs (49 atoms): 257 to 2,032 s each on 32 vCPUs (AMD EPYC, Intel Xeon).", "LDA permittivity and Born charges by perturbation theory in VASP (49 atoms): 3,024 s on 32 vCPUs (AMD EPYC).", "LDA relaxation under constant forces in VASP (49 atoms): 556 s on 32 vCPUs (AMD EPYC).", "LDA levels on a fine mesh in VASP (49 atoms): 1,121 s on 32 vCPUs (AMD EPYC).", "HSE06 single point in VASP, 2 runs (49 atoms): 1,990 to 2,330 s each on 32 vCPUs (AMD EPYC).", "dielectric-dependent hybrid single point in VASP (49 atoms): 1,760 s on 32 vCPUs (AMD EPYC)."]}